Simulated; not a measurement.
{"formula": "Sc2CuN", "space_group": "Cmcm", "property": "optical response and colour of a metal", "method": {"name": "r²SCAN", "program": "dft", "known_error": "In our tests on 21 metals, its reflectance near 633 nm missed the measured one by 4 percentage points in the median, but by 19 to 28 in copper, TiN and AuAl₂, and in an earlier test by 38 in VN."}, "notes": ["The spectrum is that of independent particles, without local fields or spin–orbit coupling. The free electrons' damping isn't calculated, but taken as 0.1 eV. The transitions between bands are smeared by 0.1 eV, and their lifetimes, which would smooth peaks and dips, are left out.", "A reflectance is a flat surface's at normal incidence, and the colour is that of its mirror reflection in daylight. They and ε are means over polarisations. The film is free-standing and has that mean ε, and the sunlight is AM1.5G. The sphere is far smaller than the wavelength, and a value for a range is a mean over photon energy.", "r²SCAN puts the filled d bands of Cu too high, so any transitions from them begin too low, in a true metal by some tenths of an eV.", "The lowest plasmon is taken as the first energy at which ε₁ rises through zero with an ε₂ under 2, or under 5 if that zero is sharp. The strongest peak of energy loss can lie far higher. Over 8 eV ε₁ often grazes zero, so the plasmon can be many eV wide, and another zero could have counted. Its energy hasn't been tested against measurement."], "structure": {"cell": {"a": 3.195, "b": 16.061, "c": 4.479}, "sites": [["Sc", "4c", 0, 0.0946, 0.25], ["Sc", "4c", 0, 0.2919, 0.25], ["Cu", "4c", 0, 0.462, 0.25], ["N", "4c", 0, 0.6993, 0.25]], "relaxed_in": "r²SCAN", "starting_structure": "a calculated one from the Alexandria database"}, "values": {"unscreened_plasma_energy_of_free_electrons_eV": 1.87, "least_unscreened_plasma_energy_over_polarisations_eV": 1.77, "polarisation_of_plasmon_and_onset": "along c", "lowest_plasmon_eV": 13.52, "interband_onset_eV": null, "reflectance_percent": {"450 nm": 38, "550 nm": 40, "633 nm": 43, "650 nm": 44}, "permittivity_at_633_nm": {"ε1": 3.9, "ε2": 12}, "interband_ε2": {"0.5 eV": 44, "0.75 eV": 28, "1 eV": 24, "1.25 eV": 21, "1.5 eV": 16, "2 eV": 12, "3 eV": 7.3, "5 eV": 6.6}, "colour_CIELAB": {"L*": 70, "a*": 0, "b*": 3, "C*": 3}, "sunlight_absorbed_by_an_opaque_piece_percent": 54, "daylight_through_a_10_nm_film_percent": 36, "width_of_hyperbolic_range_eV": 0.0, "absorption_of_a_small_sphere_in_water_um2_per_um3": {"400 to 700 nm": 19, "700 to 1350 nm": 6.4}, "mean_interband_ε2_from_800_to_2500_nm": 25}, "ground_state": {"method": "r²SCAN", "program": "dft", "energy_above_hull_meV_per_atom": 94, "magnetic_order": "none"}, "notes_on_the_results": {"notes": ["The free electrons' plasma energy is 1.87 eV (1.8 along a, 1.8 along b and 2.0 along c). The plasmon is given for light polarised along c, where the crystal conducts best. That polarisation's ε₁ first rises through zero at 0.54 eV, but with an ε₂ of 20 that is too damped to count as a plasmon. The lowest zero that is sharp, or has little loss, is the plasmon at 13.52 eV.", "Up to 8 eV, the mean ε₂ of the transitions between bands has local peaks of 44 at 0.6 eV and 10 at 4.3 eV. For light polarised along c, the ε₂ of the transitions between bands is already over 1 at 0.3 eV, the lowest energy that is looked at, so no onset is given. A clear window, in which it stays under 1 just above the plasmon, is looked for only where the plasmon lies under 5 eV.", "At 633 nm, depending on the polarisation, it reflects 42% along a, 46% along b and 42% along c, a contrast of 3 points by the unrounded values.", "Between 0.5 and 5 eV, a small sphere of it in water absorbs with its most prominent peak at 3.00 eV, where its cross-section for each volume is 26 μm² per μm³ and ε is 0.53 + 8.4i for the polarisation that absorbs most. By 5 eV that cross-section has risen further, to 56. The sphere's plasmon needs ε₁ near −3.5 and a small ε₂.", "From 5.99 eV to 7.35 eV, ε₁ is negative for one polarisation and positive for another, and that is the widest of several such stretches. But to count as hyperbolic it has to be larger in size than ε₂ in both, and no such range is 0.05 eV wide. Within that stretch it comes nearest at 7.07 eV, where ε is −1.7 + 5.5i along a, −0.94 + 6.1i along b and 2.0 + 6.5i along c."]}, "run_times": {"this_property": ["r²SCAN single point with independent-particle optics (8 atoms, 560 k-points, 280-point k-mesh for the optics, 103 bands, k·p interpolation between the k-points): 60 s on 4 vCPUs (AMD EPYC)."]}}